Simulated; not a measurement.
{"material": "Al₀.₄₃₇₅Ga₀.₅₆₂₅N/Al₀.₈₇₅Ga₀.₁₂₅N on GaN(0001)", "family": "junctions of wurtzite nitrides and oxides", "design": {"substrate": "GaN", "face": "0001", "first": "Al0.4375Ga0.5625N", "second": "Al0.875Ga0.125N"}, "junction": "Al₀.₄₃₇₅Ga₀.₅₆₂₅N/Al₀.₈₇₅Ga₀.₁₂₅N on GaN(0001)", "substrate": "GaN", "face": "0001", "method": "VASP. Each layer is strained to the substrate's lattice and relaxed in r²SCAN+rVV10. Its band edges are HSE06's, plus the shift that spin–orbit coupling gives the valence edge in r²SCAN. A superlattice of the two, relaxed in r²SCAN, lines them up. An alloy's conduction edge is the centre of its lowest unfolded valley.", "check_against_measurements": {"summary": "Against ten measured wurtzite junctions, all with GaN or ZnO as one side, changes in the barrier for holes were worse than predicting none. That comes from ScAlN on GaN, which missed a second-hand value (Jin et al., 2020, as quoted by Lonergan et al., 2026) by 0.79 eV. Our DFT code gives the same barrier within 0.01, and the cause is unchecked. Scandium was left out of these rules after that was seen. The other nine missed by 0.07 on average, where their measured barriers average only 0.11 and none is over 0.25, so they miss the bar too. Of four barriers for electrons, two came out at about half the measured value, and one at over twice it. Larger barriers are unchecked, and the gaps weren't scored.", "properties": {"barrier for electrons": {"bar": "missed, with only four measured junctions against the six needed, which were 0.18 eV off on barriers that average 0.33", "least_change_taken_as_resolved": "0.35 eV"}, "barrier for holes": {"bar": "missed, with an error in a change of 0.25 eV, or 0.09 without one junction with scandium, where predicting no change has 0.17 and the bar is half of that", "least_change_taken_as_resolved": "0.35 eV"}}, "failed": {"barrier for holes, counting one junction with scandium, which was then left out of the family": "an error in a change of 0.25 eV, against a bar of 0.09 and 0.17 for predicting no change"}}, "limits": "The atoms are at rest and the interfaces abrupt. Each layer is taken as coherent and uniform, whether or not it could be grown so. This method's gaps are mostly too small, by up to about 0.3 eV in cubic III–V compounds, 0.5 in cubic II–VI ones and 0.9 in ZnO, so it can close a narrow gap that is really open. On this polar face the layers' polarisation gives them fields. The barriers are the steps at the interfaces, without those. An alloy's small cell can split its top valence bands without any strain, which lifts its valence edge. The small cell also mixes the valleys, so the conduction edge can lie 0.3 eV above the cell's lowest level, and is then uncertain by about 0.1. The line-up is the mean over two cuts of the alloy's cell, of which the first is shown.", "definition": "A barrier is the step in energy that a carrier meets in passing from the first layer into the second, as the mean of the superlattice's two interfaces. For electrons it is the second layer's conduction edge less the first's, and for holes the first layer's valence edge less the second's.", "barriers_eV": {"HSE06": {"electrons": 0.606, "holes": 0.191}, "HSE06 with spin–orbit coupling": {"electrons": 0.606, "holes": 0.19}}, "alignment_as_calculated": "of type I, with both carriers in the first layer, though its smaller barrier is near enough to zero for the method's error to change the type", "fields_along_0001_in_the_superlattices_layers_MV_per_cm": [-3.1, 2.6], "first_layer": {"material": "Al0.4375Ga0.5625N", "cell": "one special quasirandom structure of 32 atoms", "unstrained_a_by_Vegards_law_A": 3.147, "mean_strain_in_plane_percent": 1.11, "strain_along_growth_axis_percent": -0.41, "mean_tensile_stress_in_plane_GPa": 5.3, "mean_bond_lengths_A": {"Al–N": 1.905, "Ga–N": 1.956}, "band_gap_eV": {"HSE06": 4.002, "HSE06 with spin–orbit coupling": 4.003}, "HSE06_valleys_above_conduction_edge_eV": {"Γ": [0.0], "U": [1.68, 1.68, 1.68], "M": [2.38, 2.34, 2.36], "K": [2.34]}, "r2SCAN_splitting_of_top_two_valence_bands_by_strain_and_the_cells_low_symmetry_eV": 0.102, "structure_before_relaxing": {"cell_A": [[6.364, 0.0, 0.0], [-3.182, 5.511, 0.0], [0.0, 0.0, 10.111]], "symbols": ["Al", "N", "Al", "N", "Ga", "N", "Ga", "N", "Al", "N", "Al", "N", "Ga", "N", "Ga", "N", "Ga", "N", "Ga", "N", "Al", "N", "Ga", "N", "Ga", "N", "Al", "N", "Ga", "N", "Al", "N"], "positions_A": [[0.0, 1.837, 1.264], [0.0, 1.837, 3.16], [1.591, 0.919, 3.792], [1.591, 0.919, 0.632], [0.0, 1.837, 6.319], [0.0, 1.837, 8.215], [1.591, 0.919, 8.847], [1.591, 0.919, 5.687], [-1.591, 4.593, 1.264], [-1.591, 4.593, 3.16], [0.0, 3.674, 3.792], [0.0, 3.674, 0.632], [-1.591, 4.593, 6.319], [-1.591, 4.593, 8.215], [0.0, 3.674, 8.847], [0.0, 3.674, 5.687], [3.182, 1.837, 1.264], [3.182, 1.837, 3.16], [4.773, 0.919, 3.792], [4.773, 0.919, 0.632], [3.182, 1.837, 6.319], [3.182, 1.837, 8.215], [4.773, 0.919, 8.847], [4.773, 0.919, 5.687], [1.591, 4.593, 1.264], [1.591, 4.593, 3.16], [3.182, 3.674, 3.792], [3.182, 3.674, 0.632], [1.591, 4.593, 6.319], [1.591, 4.593, 8.215], [3.182, 3.674, 8.847], [3.182, 3.674, 5.687]]}, "structure_after_relaxing": {"cell_A": [[6.364, 0.0, 0.0], [-3.182, 5.511, 0.0], [0.0, 0.0, 10.137]], "symbols": ["Al", "N", "Al", "N", "Ga", "N", "Ga", "N", "Al", "N", "Al", "N", "Ga", "N", "Ga", "N", "Ga", "N", "Ga", "N", "Al", "N", "Ga", "N", "Ga", "N", "Al", "N", "Ga", "N", "Al", "N"], "positions_A": [[0.004, 1.837, 1.272], [0.036, 1.854, 3.171], [1.59, 0.916, 3.771], [1.558, 0.897, 0.693], [0.008, 1.84, 6.3], [0.004, 1.841, 8.246], [1.594, 0.918, 8.867], [1.627, 0.935, 5.672], [-1.596, 4.592, 1.271], [-1.597, 4.593, 3.182], [-0.005, 3.673, 3.758], [-0.037, 3.655, 0.704], [-1.592, 4.592, 6.301], [-1.624, 4.574, 8.258], [-0.006, 3.675, 8.879], [-0.002, 3.676, 5.651], [3.18, 1.845, 1.264], [3.147, 1.861, 3.213], [4.774, 0.922, 3.787], [4.807, 0.941, 0.676], [3.174, 1.842, 6.308], [3.175, 1.878, 8.216], [4.767, 0.924, 8.853], [4.738, 0.937, 5.739], [1.601, 4.588, 1.263], [1.597, 4.553, 3.218], [3.188, 3.675, 3.786], [3.222, 3.694, 0.616], [1.592, 4.583, 6.311], [1.621, 4.569, 8.273], [3.185, 3.67, 8.855], [3.184, 3.634, 5.678]]}}, "second_layer": {"material": "Al0.875Ga0.125N", "cell": "one special quasirandom structure of 32 atoms", "unstrained_a_by_Vegards_law_A": 3.112, "mean_strain_in_plane_percent": 2.25, "strain_along_growth_axis_percent": -1.19, "mean_tensile_stress_in_plane_GPa": 10.2, "mean_bond_lengths_A": {"Al–N": 1.911, "Ga–N": 1.963}, "band_gap_eV": {"HSE06": 4.8, "HSE06 with spin–orbit coupling": 4.799}, "HSE06_valleys_above_conduction_edge_eV": {"Γ": [0.0], "U": [1.2, 1.2, 1.2], "K": [1.54], "M": [1.73, 1.72, 1.73]}, "r2SCAN_splitting_of_top_two_valence_bands_by_strain_and_the_cells_low_symmetry_eV": 0.385, "structure_before_relaxing": {"cell_A": [[6.364, 0.0, 0.0], [-3.182, 5.511, 0.0], [0.0, 0.0, 9.86]], "symbols": ["Al", "N", "Al", "N", "Al", "N", "Al", "N", "Al", "N", "Al", "N", "Al", "N", "Al", "N", "Al", "N", "Al", "N", "Al", "N", "Ga", "N", "Al", "N", "Al", "N", "Ga", "N", "Al", "N"], "positions_A": [[0.0, 1.837, 1.232], [0.0, 1.837, 3.081], [1.591, 0.919, 3.697], [1.591, 0.919, 0.616], [0.0, 1.837, 6.162], [0.0, 1.837, 8.011], [1.591, 0.919, 8.627], [1.591, 0.919, 5.546], [-1.591, 4.593, 1.232], [-1.591, 4.593, 3.081], [0.0, 3.674, 3.697], [0.0, 3.674, 0.616], [-1.591, 4.593, 6.162], [-1.591, 4.593, 8.011], [0.0, 3.674, 8.627], [0.0, 3.674, 5.546], [3.182, 1.837, 1.232], [3.182, 1.837, 3.081], [4.773, 0.919, 3.697], [4.773, 0.919, 0.616], [3.182, 1.837, 6.162], [3.182, 1.837, 8.011], [4.773, 0.919, 8.627], [4.773, 0.919, 5.546], [1.591, 4.593, 1.232], [1.591, 4.593, 3.081], [3.182, 3.674, 3.697], [3.182, 3.674, 0.616], [1.591, 4.593, 6.162], [1.591, 4.593, 8.011], [3.182, 3.674, 8.627], [3.182, 3.674, 5.546]]}, "structure_after_relaxing": {"cell_A": [[6.364, 0.0, 0.0], [-3.182, 5.511, 0.0], [0.0, 0.0, 9.873]], "symbols": ["Al", "N", "Al", "N", "Al", "N", "Al", "N", "Al", "N", "Al", "N", "Al", "N", "Al", "N", "Al", "N", "Al", "N", "Al", "N", "Ga", "N", "Al", "N", "Al", "N", "Ga", "N", "Al", "N"], "positions_A": [[0.007, 1.839, 1.217], [0.006, 1.837, 3.116], [1.591, 0.917, 3.673], [1.591, 0.919, 0.645], [0.003, 1.838, 6.129], [0.036, 1.859, 8.033], [1.591, 0.919, 8.61], [1.591, 0.915, 5.579], [-1.591, 4.594, 1.206], [-1.591, 4.596, 3.106], [-0.004, 3.674, 3.661], [-0.003, 3.672, 0.653], [-1.591, 4.593, 6.14], [-1.591, 4.593, 8.054], [-0.006, 3.672, 8.621], [-0.039, 3.656, 5.559], [3.175, 1.839, 1.217], [3.176, 1.837, 3.116], [4.773, 0.921, 3.658], [4.773, 0.921, 0.711], [3.179, 1.838, 6.129], [3.146, 1.859, 8.033], [4.773, 0.926, 8.623], [4.773, 0.959, 5.562], [1.591, 4.586, 1.213], [1.591, 4.589, 3.117], [3.186, 3.674, 3.661], [3.185, 3.672, 0.653], [1.591, 4.59, 6.132], [1.591, 4.553, 8.09], [3.188, 3.672, 8.621], [3.221, 3.656, 5.559]]}}, "superlattice_before_relaxing": {"cell_A": [[6.364, 0.0, 0.0], [-3.182, 5.511, 0.0], [0.0, 0.0, 30.014]], "symbols": ["Al", "N", "Al", "N", "Ga", "N", "Ga", "N", "Al", "N", "Al", "N", "Ga", "N", "Ga", "N", "Ga", "N", "Ga", "N", "Al", "N", "Ga", "N", "Ga", "N", "Al", "N", "Ga", "N", "Al", "N", "Al", "N", "Al", "N", "Al", "N", "Al", "N", "Ga", "N", "Ga", "N", "Ga", "N", "Al", "N", "Al", "N", "Al", "N", "Al", "N", "Al", "N", "Al", "N", "Al", "N", "Al", "N", "Al", "N", "Al", "N", "Al", "N", "Al", "N", "Ga", "N", "Al", "N", "Al", "N", "Ga", "N", "Al", "N", "Al", "N", "Al", "N", "Al", "N", "Al", "N", "Al", "N", "Al", "N", "Al", "N", "Al", "N"], "positions_A": [[0.004, 1.837, 1.272], [0.036, 1.854, 3.171], [1.59, 0.916, 3.771], [1.558, 0.897, 0.693], [0.008, 1.84, 6.3], [0.004, 1.841, 8.246], [1.594, 0.918, 8.867], [1.627, 0.935, 5.672], [-1.596, 4.592, 1.271], [-1.597, 4.593, 3.182], [-0.005, 3.673, 3.758], [-0.037, 3.655, 0.704], [-1.592, 4.592, 6.301], [-1.624, 4.574, 8.258], [-0.006, 3.675, 8.879], [-0.002, 3.676, 5.651], [3.18, 1.845, 1.264], [3.147, 1.861, 3.213], [4.774, 0.922, 3.787], [4.807, 0.941, 0.676], [3.174, 1.842, 6.308], [3.175, 1.878, 8.216], [4.767, 0.924, 8.853], [4.738, 0.937, 5.739], [1.601, 4.588, 1.263], [1.597, 4.553, 3.218], [3.188, 3.675, 3.786], [3.222, 3.694, 0.616], [1.592, 4.583, 6.311], [1.621, 4.569, 8.273], [3.185, 3.67, 8.855], [3.184, 3.634, 5.678], [0.004, 1.837, 11.409], [0.036, 1.854, 13.307], [1.59, 0.916, 13.907], [1.558, 0.897, 10.829], [-1.596, 4.592, 11.408], [-1.597, 4.593, 13.318], [-0.005, 3.673, 13.894], [-0.037, 3.655, 10.84], [3.18, 1.845, 11.401], [3.147, 1.861, 13.349], [4.774, 0.922, 13.923], [4.807, 0.941, 10.812], [1.601, 4.588, 11.399], [1.597, 4.553, 13.354], [3.188, 3.675, 13.922], [3.222, 3.694, 10.752], [0.007, 1.839, 16.422], [0.006, 1.837, 18.32], [1.591, 0.917, 18.877], [1.591, 0.919, 15.849], [0.003, 1.838, 21.334], [0.036, 1.859, 23.238], [1.591, 0.919, 23.815], [1.591, 0.915, 20.784], [-1.591, 4.594, 16.41], [-1.591, 4.596, 18.311], [-0.004, 3.674, 18.866], [-0.003, 3.672, 15.858], [-1.591, 4.593, 21.345], [-1.591, 4.593, 23.259], [-0.006, 3.672, 23.826], [-0.039, 3.656, 20.763], [3.175, 1.839, 16.422], [3.176, 1.837, 18.32], [4.773, 0.921, 18.862], [4.773, 0.921, 15.916], [3.179, 1.838, 21.334], [3.146, 1.859, 23.238], [4.773, 0.926, 23.828], [4.773, 0.959, 20.766], [1.591, 4.586, 16.417], [1.591, 4.589, 18.322], [3.186, 3.674, 18.866], [3.185, 3.672, 15.858], [1.591, 4.59, 21.337], [1.591, 4.553, 23.295], [3.188, 3.672, 23.826], [3.221, 3.656, 20.763], [0.007, 1.839, 26.295], [0.006, 1.837, 28.194], [1.591, 0.917, 28.751], [1.591, 0.919, 25.722], [-1.591, 4.594, 26.284], [-1.591, 4.596, 28.184], [-0.004, 3.674, 28.739], [-0.003, 3.672, 25.731], [3.175, 1.839, 26.295], [3.176, 1.837, 28.194], [4.773, 0.921, 28.735], [4.773, 0.921, 25.789], [1.591, 4.586, 26.291], [1.591, 4.589, 28.195], [3.186, 3.674, 28.739], [3.185, 3.672, 25.731]]}, "superlattice_after_relaxing": {"cell_A": [[6.364, 0.0, 0.0], [-3.182, 5.511, 0.0], [0.0, 0.0, 30.014]], "symbols": ["Al", "N", "Al", "N", "Ga", "N", "Ga", "N", "Al", "N", "Al", "N", "Ga", "N", "Ga", "N", "Ga", "N", "Ga", "N", "Al", "N", "Ga", "N", "Ga", "N", "Al", "N", "Ga", "N", "Al", "N", "Al", "N", "Al", "N", "Al", "N", "Al", "N", "Ga", "N", "Ga", "N", "Ga", "N", "Al", "N", "Al", "N", "Al", "N", "Al", "N", "Al", "N", "Al", "N", "Al", "N", "Al", "N", "Al", "N", "Al", "N", "Al", "N", "Al", "N", "Ga", "N", "Al", "N", "Al", "N", "Ga", "N", "Al", "N", "Al", "N", "Al", "N", "Al", "N", "Al", "N", "Al", "N", "Al", "N", "Al", "N", "Al", "N"], "positions_A": [[0.003, 1.837, 1.249], [0.036, 1.855, 3.16], [1.59, 0.916, 3.757], [1.554, 0.894, 0.663], [0.009, 1.84, 6.291], [0.005, 1.841, 8.249], [1.594, 0.918, 8.867], [1.627, 0.936, 5.668], [-1.591, 4.593, 1.259], [-1.593, 4.594, 3.176], [-0.005, 3.672, 3.748], [-0.039, 3.654, 0.666], [-1.592, 4.593, 6.289], [-1.625, 4.575, 8.259], [-0.006, 3.676, 8.876], [-0.002, 3.675, 5.648], [3.179, 1.838, 1.248], [3.148, 1.858, 3.206], [4.775, 0.923, 3.775], [4.808, 0.938, 0.646], [3.174, 1.843, 6.299], [3.175, 1.88, 8.218], [4.767, 0.925, 8.849], [4.738, 0.938, 5.738], [1.592, 4.59, 1.253], [1.594, 4.554, 3.215], [3.189, 3.674, 3.768], [3.22, 3.696, 0.642], [1.593, 4.582, 6.302], [1.622, 4.569, 8.277], [3.186, 3.671, 8.853], [3.185, 3.634, 5.671], [0.005, 1.841, 11.413], [0.037, 1.858, 13.318], [1.587, 0.916, 13.915], [1.559, 0.898, 10.842], [-1.595, 4.592, 11.413], [-1.594, 4.592, 13.333], [-0.004, 3.673, 13.914], [-0.037, 3.656, 10.848], [3.181, 1.847, 11.409], [3.149, 1.862, 13.373], [4.78, 0.922, 13.932], [4.807, 0.942, 10.822], [1.599, 4.588, 11.402], [1.596, 4.552, 13.369], [3.189, 3.679, 13.934], [3.223, 3.695, 10.762], [0.008, 1.841, 16.405], [0.006, 1.838, 18.302], [1.591, 0.917, 18.869], [1.589, 0.917, 15.821], [0.003, 1.838, 21.338], [0.035, 1.858, 23.239], [1.591, 0.918, 23.826], [1.591, 0.915, 20.775], [-1.589, 4.595, 16.395], [-1.59, 4.596, 18.294], [-0.004, 3.674, 18.862], [-0.002, 3.674, 15.823], [-1.591, 4.593, 21.348], [-1.592, 4.592, 23.26], [-0.007, 3.671, 23.837], [-0.039, 3.655, 20.757], [3.175, 1.839, 16.402], [3.176, 1.837, 18.301], [4.773, 0.922, 18.857], [4.776, 0.92, 15.891], [3.179, 1.838, 21.338], [3.146, 1.858, 23.24], [4.772, 0.925, 23.842], [4.773, 0.959, 20.76], [1.59, 4.586, 16.406], [1.59, 4.589, 18.308], [3.187, 3.673, 18.86], [3.185, 3.677, 15.835], [1.591, 4.59, 21.341], [1.591, 4.552, 23.298], [3.188, 3.671, 23.84], [3.221, 3.655, 20.756], [0.007, 1.84, 26.314], [0.005, 1.839, 28.21], [1.587, 0.913, 28.776], [1.591, 0.918, 25.732], [-1.59, 4.593, 26.303], [-1.589, 4.594, 28.2], [-0.005, 3.672, 28.775], [-0.003, 3.671, 25.739], [3.174, 1.838, 26.319], [3.175, 1.835, 28.217], [4.775, 0.918, 28.762], [4.772, 0.92, 25.801], [1.589, 4.584, 26.312], [1.587, 4.587, 28.213], [3.185, 3.676, 28.765], [3.184, 3.671, 25.744]]}, "run_times": ["r²SCAN+rVV10 relaxation of a strained layer in VASP, 2 runs (32 atoms): 709 to 1,260 s each on 16 vCPUs (Intel Xeon).", "r²SCAN and HSE06 levels of a strained layer in VASP, 2 runs (32 atoms): 1,027 to 2,213 s each on 16 vCPUs (AMD EPYC).", "r²SCAN levels of a strained layer, without and with spin–orbit coupling, in VASP, 2 runs (32 atoms): 379 to 656 s each on 16 vCPUs (Intel Xeon).", "r²SCAN relaxation of the superlattice in VASP, 2 runs (96 atoms): 640 to 1,631 s each on 60 vCPUs (Intel Xeon)."]}